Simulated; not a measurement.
{"material": "P6₃/mmc Zr(10-10) on C2/m CuAl(10-1)", "family": "joints between two conductors", "design": {"substrate": "CuAl", "film": "Zr", "fit": 1}, "method": "One abrupt interface between two stoichiometric slabs in vacuum, at 0 K, with the film strained to the substrate. Indices are on the axes of each space group's standard setting. Each crystal was relaxed beforehand in r²SCAN+rVV10 in VASP. The learned potential PET-MAD ranked its faces and endings, and with D3 chose the arrangement, and but for magnetic metals and some other magnets set the film's thinning and inner displacements and each slab's far face, which DFT holds as they are. r²SCAN+rVV10 in our DFT code (PAW, 480 eV, dipole correction) relaxed up to 6 Å on each side of the interface, and the same atoms of each slab alone, for up to three pairs of endings. The values are those of the pair with the highest work of separation less the cost of its two cuts, which is the potential's less what the bare slabs gain in DFT.", "check_against_measurements": {"summary": "The works were compared with published values for 30 pairs. The 6 pairs of solid elements, whose values rest on estimated surface energies, were 0.27 J/m² off (root mean square), but the 24 of a metal on a carbide, nitride or boride, mostly measured as liquid drops and then raised by 28% (the median by which the solid metals' calculated surface energies exceed their liquids' measured surface tensions), were 1.3 J/m² too high on average, and their differences hardly beat predicting none (1.15 against 1.26 J/m²). The work functions of 41 faces, nearly all of elements, were 0.31 eV off, and 0.11 eV too low on average. Works between other compounds, and the distance, are unchecked. About a fifth of the library was added after this comparison: most of its magnets, ordered alloys and semimetals, every crystal of over 24 atoms, and those with Pr, Nd or a noble gas.", "properties": {"work of separation": {"bar": "missed, with an error in a change of 1.18 J/m², against a bar of 0.45 and 1.44 for predicting no change", "least_change_taken_as_resolved": "1.45 J/m²"}, "contact potential": {"bar": "missed, with an error in a change of 0.41 eV, against a bar of 0.30 and 0.82 for predicting no change", "least_change_taken_as_resolved": "0.45 eV"}}}, "warnings": ["Nothing tests how far the two crystals would react in time, or whether this interface could be grown. Other faces, endings or oxygen contents can give very different values."], "caution": "Some of these results are doubtful; see the notes after them.", "substrate": {"formula": "CuAl", "space_group": "C2/m", "lattice_lengths_A": [11.932, 4.062, 6.834], "face": "(10-1)", "cells_in_the_ending": 1, "outer_planes_before_relaxing": "CuAl, Al at 0.5 Å, Cu₃Al at 1.3 Å, Al at 2.1 Å", "on_the_relaxed_bare_face": "each element's outermost atom lies at a depth of 0.0 Å for Al and 0.3 Å for Cu", "bare_work_function_eV": 4.52}, "film": {"formula": "Zr", "space_group": "P6_3/mmc", "lattice_lengths_A": [3.236, 3.236, 5.14], "face": "(10-10)", "cells_in_the_ending": 1, "outer_planes_before_relaxing": "Zr, Zr at 0.9 Å, Zr at 2.8 Å", "note": "The lattice lengths are the unstrained crystal's, and the bare levels the strained film's.", "bare_work_function_eV": 3.73}, "fit": "5 cells of Zr(10-10) on 2 of CuAl(10-1), with [2-423] along [010], in 79.6 Å² and 130 atoms; the film is strained by −0.8% and −3.6% in the plane and +2.2% along its normal", "values": {"work_of_separation_J_per_m2": 3.59, "shortest_distance_across_A": 2.6, "contact_potential_eV": -0.79}, "standard_errors": {"work_of_separation_J_per_m2": 0.03, "contact_potential_eV": 0.08, "shortest_distance_across_A": 0.05}, "definitions": {"work_of_separation_J_per_m2": "The energy to part the interface into two relaxed slabs, with the film still strained.", "shortest_distance_across_A": "The shortest distance between an atom of the substrate and one of the film.", "contact_potential_eV": "The film's work function less the substrate's, on the bare faces that join.", "standard_errors": "Rough allowances for tied endings, a field in a slab, charge in r²SCAN's bands or a semimetal's gap on the k-mesh. They aren't statistical, and leave out the method's own error."}, "search": ["the learned potential PET-MAD, with D3's dispersion, relaxed 30 placings of 3 pairs of endings, and has a work of separation of 3.85 J/m² for this one", "CuAl ends, before relaxing and in one cell of its face, in CuAl, Al at 0.5 Å, Cu₃Al at 1.3 Å, Al at 2.1 Å", "Zr ends, before relaxing and in one cell of its face, in Zr, Zr at 0.9 Å, Zr at 2.8 Å"], "other_endings": ["in the same DFT with CuAl ending in Al, CuAl at 0.9 Å, Al at 1.3 Å, Cu₃Al at 2.1 Å, which ranks 0.09 J/m² behind: contact potential −0.63 eV and work of separation 3.54 J/m², with a bare work function of 4.37 eV for CuAl and Zr–Cu nearest across (its joined cell's furthest atom, of Zr, moved 1.77 Å; less sure, for a rearranged joined cell and a rearranged bare slab)", "in the same DFT with CuAl ending in Cu, Al at 0.3 Å, Cu₃Al at 1.1 Å, Al at 1.9 Å, which ranks 0.36 J/m² behind: contact potential −0.64 eV and work of separation 3.27 J/m², with a bare work function of 4.38 eV for CuAl and Zr–Cu nearest across (its joined cell's furthest atom, of Al, moved 1.69 Å; less sure, for a rearranged joined cell)", "another pair of endings ties with the first, in this ranking or in the potential's alone, so its values could have come first"], "bonding": "shortest distance across 2.60 Å (Zr–Cu, the film's atom first); contacts within 1.17 times their covalent radii and 0.7 Å of both atoms' shortest: Zr–Cu 22.6 per nm² at 2.60–3.43 Å, Zr–Al 30.2 per nm² at 2.68–3.31 Å", "structure": {"cell_A": [[-8.124, 0.0, 0.0], [-4.062, -9.795, 0.0], [0.0, 0.0, 40.32]], "symbols": "Al Cu Al Cu Cu Al Cu Al Cu Al Al Cu Al Cu Cu Al Cu Al Cu Al Al Cu Al Cu Cu Al Cu Al Cu Al Al Cu Al Cu Cu Al Cu Al Cu Al Al Cu Al Cu Cu Al Cu Al Cu Al Al Cu Al Cu Cu Al Cu Al Cu Al Al Cu Al Cu Cu Al Cu Al Cu Al Al Cu Al Cu Cu Al Cu Al Cu Al Zr Zr Zr Zr Zr Zr Zr Zr Zr Zr Zr Zr Zr Zr Zr Zr Zr Zr Zr Zr Zr Zr Zr Zr Zr Zr Zr Zr Zr Zr Zr Zr Zr Zr Zr Zr Zr Zr Zr Zr Zr Zr Zr Zr Zr Zr Zr Zr Zr Zr", "substrate_atoms": 80, "positions_from_the_learned_potential_A": [[-4.06, -1.53, 6.93], [-4.06, -8.75, 7.18], [-4.06, -6.19, 7.69], [-6.09, -7.46, 8.05], [-6.09, -4.95, 8.26], [-2.03, -0.05, 7.94], [-6.09, -2.41, 8.26], [-8.12, -3.66, 8.86], [-8.13, -1.06, 9.34], [-8.12, -8.36, 9.57], [-6.09, -6.46, 10.26], [-6.09, -3.8, 10.47], [-6.09, -1.17, 10.77], [-8.13, -2.53, 11.44], [-4.06, -0.0, 11.61], [-8.12, -4.89, 11.51], [-8.12, -7.26, 11.75], [-6.09, -8.58, 12.36], [-6.09, -5.95, 12.67], [-6.09, -3.36, 12.88], [-8.12, -1.52, 13.65], [-4.06, -8.72, 13.86], [-4.06, -6.09, 14.17], [-6.08, -7.41, 14.8], [-6.09, -4.89, 14.96], [-6.1, -9.78, 14.99], [-6.1, -2.37, 15.09], [-8.11, -3.75, 15.83], [-8.18, -1.01, 16.03], [-8.11, -8.23, 16.24], [-6.1, -6.36, 17.03], [-6.09, -3.83, 17.36], [-6.11, -1.22, 17.32], [-8.1, -2.48, 18.06], [-8.14, -9.7, 18.29], [-8.0, -4.68, 18.85], [-8.07, -7.14, 18.34], [-6.12, -8.5, 19.26], [-6.12, -6.06, 19.57], [-5.81, -0.86, 19.82], [-8.13, -1.53, 6.93], [-8.13, -8.75, 7.18], [-8.12, -6.19, 7.69], [-10.16, -7.46, 8.05], [-10.16, -4.95, 8.26], [-6.09, -0.05, 7.94], [-2.03, -2.41, 8.26], [-4.06, -3.66, 8.86], [-4.06, -1.06, 9.34], [-4.06, -8.36, 9.57], [-10.16, -6.46, 10.26], [-2.03, -3.8, 10.47], [-2.03, -1.17, 10.77], [-4.06, -2.53, 11.44], [-0.0, -0.0, 11.61], [-4.06, -4.89, 11.51], [-4.06, -7.26, 11.75], [-10.16, -8.58, 12.36], [-10.16, -5.95, 12.67], [-2.03, -3.36, 12.88], [-4.06, -1.52, 13.65], [-8.12, -8.72, 13.86], [-8.12, -6.09, 14.17], [-10.16, -7.43, 14.74], [-2.04, -4.84, 14.9], [-10.16, -9.79, 14.91], [-2.02, -2.36, 15.14], [-4.07, -3.7, 15.83], [-4.03, -1.05, 16.03], [-4.06, -8.26, 16.32], [-10.1, -6.28, 16.83], [-2.03, -3.85, 17.3], [-2.07, -1.24, 17.71], [-4.16, -2.44, 18.33], [-8.15, -0.07, 18.52], [-4.13, -4.9, 18.41], [-4.16, -7.28, 18.51], [-10.22, -8.41, 18.53], [-10.05, -6.0, 19.17], [-2.35, -3.59, 19.78], [-8.68, -5.17, 33.39], [-8.27, -2.23, 32.36], [-1.78, -4.19, 30.63], [-1.37, -1.26, 29.56], [-8.69, -5.17, 27.78], [-8.28, -2.24, 26.72], [-1.8, -4.26, 24.98], [-1.08, -0.98, 23.62], [-8.52, -5.19, 21.7], [-8.21, -2.18, 20.88], [-3.81, -9.09, 33.39], [-3.4, -6.15, 32.36], [-5.03, -8.11, 30.63], [-4.62, -5.18, 29.56], [-3.81, -9.09, 27.78], [-3.4, -6.16, 26.72], [-5.0, -8.04, 24.9], [-4.72, -5.08, 23.88], [-3.75, -8.96, 21.26], [-3.56, -5.97, 21.18], [-2.99, -3.21, 33.39], [-2.59, -0.28, 32.36], [-4.21, -2.24, 30.63], [-7.87, -9.1, 29.56], [-3.0, -3.21, 27.78], [-2.59, -0.28, 26.72], [-4.18, -2.23, 25.03], [-7.79, -9.17, 23.85], [-2.82, -3.2, 22.48], [-2.96, -0.86, 20.81], [-6.24, -7.13, 33.39], [-5.84, -4.19, 32.36], [-7.46, -6.15, 30.63], [-7.05, -3.22, 29.56], [-6.25, -7.13, 27.78], [-5.84, -4.2, 26.72], [-7.53, -6.21, 24.82], [-7.2, -3.31, 23.77], [-6.13, -7.24, 22.11], [-5.48, -3.65, 20.76], [-5.43, -1.25, 33.39], [-9.09, -8.11, 32.36], [-6.65, -0.28, 30.63], [-10.3, -7.14, 29.56], [-5.44, -1.25, 27.78], [-9.09, -8.11, 26.72], [-6.6, -0.27, 25.08], [-10.35, -7.26, 23.62], [-5.63, -1.14, 22.48], [-8.75, -8.13, 20.94]], "relaxed_positions_A": [[-4.06, -1.53, 6.93], [-4.06, -8.75, 7.18], [-4.06, -6.19, 7.69], [-6.09, -7.46, 8.05], [-6.09, -4.95, 8.26], [-2.03, -0.05, 7.94], [-6.09, -2.41, 8.26], [-8.12, -3.66, 8.86], [-8.13, -1.06, 9.34], [-8.12, -8.36, 9.57], [-6.09, -6.46, 10.26], [-6.09, -3.8, 10.47], [-6.09, -1.17, 10.77], [-8.13, -2.53, 11.44], [-4.06, -0.0, 11.61], [-8.12, -4.89, 11.51], [-8.12, -7.26, 11.75], [-6.09, -8.58, 12.36], [-6.09, -5.95, 12.67], [-6.09, -3.36, 12.88], [-8.12, -1.52, 13.65], [-4.06, -8.72, 13.86], [-4.06, -6.09, 14.17], [-6.08, -7.39, 14.82], [-6.09, -4.88, 14.98], [-6.1, -9.76, 15.01], [-6.11, -2.38, 15.11], [-8.11, -3.73, 15.84], [-8.18, -1.0, 16.05], [-8.12, -8.21, 16.25], [-6.1, -6.36, 17.07], [-6.08, -3.82, 17.38], [-6.1, -1.22, 17.35], [-8.1, -2.47, 18.07], [-8.13, -9.69, 18.3], [-7.96, -4.68, 18.89], [-8.07, -7.13, 18.38], [-6.13, -8.49, 19.28], [-6.11, -6.08, 19.66], [-5.76, -0.87, 19.87], [-8.13, -1.53, 6.93], [-8.13, -8.75, 7.18], [-8.12, -6.19, 7.69], [-10.16, -7.46, 8.05], [-10.16, -4.95, 8.26], [-6.09, -0.05, 7.94], [-2.03, -2.41, 8.26], [-4.06, -3.66, 8.86], [-4.06, -1.06, 9.34], [-4.06, -8.36, 9.57], [-10.16, -6.46, 10.26], [-2.03, -3.8, 10.47], [-2.03, -1.17, 10.77], [-4.06, -2.53, 11.44], [-0.0, -0.0, 11.61], [-4.06, -4.89, 11.51], [-4.06, -7.26, 11.75], [-10.16, -8.58, 12.36], [-10.16, -5.95, 12.67], [-2.03, -3.36, 12.88], [-4.06, -1.52, 13.65], [-8.12, -8.72, 13.86], [-8.12, -6.09, 14.17], [-10.16, -7.41, 14.77], [-2.04, -4.84, 14.92], [-10.15, -9.78, 14.93], [-2.02, -2.37, 15.14], [-4.07, -3.68, 15.87], [-4.02, -1.04, 16.05], [-4.06, -8.25, 16.32], [-10.12, -6.28, 16.88], [-2.02, -3.84, 17.32], [-2.07, -1.25, 17.72], [-4.15, -2.43, 18.38], [-8.17, -0.08, 18.53], [-4.13, -4.9, 18.45], [-4.16, -7.28, 18.52], [-10.23, -8.41, 18.61], [-10.02, -5.99, 19.23], [-2.31, -3.59, 19.81], [-8.72, -5.18, 33.44], [-8.31, -2.24, 32.41], [-1.82, -4.2, 30.67], [-1.41, -1.27, 29.61], [-8.73, -5.18, 27.83], [-8.32, -2.25, 26.77], [-1.86, -4.25, 25.05], [-1.12, -0.99, 23.63], [-8.51, -5.19, 21.74], [-8.18, -2.14, 20.91], [-3.85, -9.1, 33.44], [-3.44, -6.16, 32.41], [-5.07, -8.12, 30.67], [-4.66, -5.19, 29.61], [-3.85, -9.1, 27.83], [-3.44, -6.16, 26.77], [-5.03, -8.06, 24.97], [-4.75, -5.1, 23.97], [-3.76, -8.99, 21.25], [-3.58, -5.98, 21.22], [-3.03, -3.22, 33.44], [-2.63, -0.28, 32.41], [-4.25, -2.24, 30.67], [-7.91, -9.1, 29.61], [-3.04, -3.22, 27.83], [-2.63, -0.29, 26.77], [-4.21, -2.24, 25.09], [-7.82, -9.14, 23.98], [-2.84, -3.24, 22.52], [-2.92, -0.87, 20.81], [-6.28, -7.14, 33.44], [-5.88, -4.2, 32.41], [-7.5, -6.16, 30.67], [-7.09, -3.23, 29.61], [-6.29, -7.14, 27.83], [-5.88, -4.2, 26.77], [-7.54, -6.18, 24.89], [-7.22, -3.27, 23.88], [-6.15, -7.24, 22.22], [-5.48, -3.63, 20.75], [-5.47, -1.26, 33.44], [-9.13, -8.12, 32.41], [-6.69, -0.28, 30.67], [-10.34, -7.14, 29.61], [-5.48, -1.26, 27.83], [-9.13, -8.12, 26.77], [-6.65, -0.3, 25.12], [-10.35, -7.25, 23.66], [-5.59, -1.14, 22.53], [-8.72, -8.15, 20.98]], "largest_force_eV_per_A": 0.024}, "notes_on_the_results": {"warnings": ["The joined cell has rearranged, moving an atom of Al in CuAl by 2.5 Å, and another search could end elsewhere."]}, "run_times": ["structure search with the learned potential PET-MAD and D3 (130 atoms): 371 s on 16 vCPUs (AMD EPYC).", "r²SCAN+rVV10 relaxation of a slab in our DFT code, 7 runs (50 to 130 atoms): 56 to 385 s each on 16 vCPUs (Intel Xeon).", "r²SCAN+rVV10 single point of a slab in our DFT code, 7 runs (50 to 130 atoms): 34 to 354 s each on 16 vCPUs (AMD EPYC, Intel Xeon)."]}